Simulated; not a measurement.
{"material": "amorphous Zr₄₇Ti₃₁Hf₁₁Y₁₁ oxide", "nominal_atomic_percent": {"Hf": 3.74, "O": 66.04, "Ti": 10.53, "Y": 3.74, "Zr": 15.96}, "how_its_cells_were_made": "The learned potential PET-MAD-S 1.6 cooled 6 melts of about 100 atoms (starting temperature 3500 to 4200 K) at 77 to 240 K/ps, with its pressure corrected to DFT's, to 45% of their starting temperature, and then to 300 K in a few ps. VASP, in r²SCAN+rVV10 without spin, then relaxed each glass's atoms and volume at 0 K. Springs kept the hot anions from pairing. So fast a quench leaves more disorder than a real glass has, and the composition may really crystallise or unmix.", "cell": "Number 1 of 6. One cell's values scatter about the glass's.", "atoms_in_the_cell": {"Hf": 4, "O": 66, "Ti": 10, "Y": 4, "Zr": 16}, "structure": {"method": "A learned potential's quench, last relaxed in r²SCAN+rVV10 by our DFT code.", "cubic_cell_side_angstrom": 10.626, "positions_angstrom": {"Hf": [[2.78, 5.2, 0.19], [8.32, 3.56, 3.08], [2.0, 3.05, 8.33], [8.09, 0.32, 1.53]], "O": [[4.74, 5.08, 4.67], [8.33, 7.4, 1.28], [9.6, 3.08, 1.04], [5.54, 0.09, 7.78], [8.58, 1.63, 5.97], [4.6, 5.91, 7.07], [2.98, 9.13, 8.33], [6.94, 9.72, 0.25], [3.78, 2.23, 2.15], [10.14, 8.08, 10.05], [7.45, 9.69, 3.18], [7.16, 1.97, 0.45], [0.26, 9.98, 7.83], [9.17, 0.52, 10.36], [0.11, 7.37, 7.47], [6.0, 2.58, 7.43], [5.83, 7.31, 0.65], [2.22, 4.36, 4.15], [1.69, 3.95, 1.74], [4.7, 0.93, 10.38], [6.93, 4.95, 7.27], [4.48, 4.77, 1.42], [3.45, 9.08, 0.35], [4.28, 5.94, 9.52], [8.35, 7.04, 5.5], [0.95, 1.44, 2.09], [0.91, 1.34, 4.66], [6.22, 3.07, 2.78], [2.76, 6.61, 1.71], [6.17, 1.17, 4.95], [2.56, 9.99, 3.13], [2.79, 7.34, 6.75], [6.27, 4.05, 9.94], [7.63, 4.3, 4.88], [5.69, 0.47, 2.21], [3.05, 1.22, 7.94], [0.62, 6.14, 0.72], [3.58, 3.52, 6.97], [2.12, 6.97, 9.61], [8.39, 1.52, 3.19], [9.79, 9.92, 2.04], [0.63, 7.95, 2.74], [3.73, 1.96, 4.68], [2.87, 6.8, 4.19], [1.58, 5.0, 7.58], [6.55, 6.42, 3.34], [4.63, 8.27, 2.91], [0.75, 6.08, 5.09], [8.29, 2.6, 8.57], [8.86, 5.63, 9.47], [7.28, 9.65, 6.0], [1.6, 1.74, 10.0], [1.16, 9.93, 10.5], [1.02, 4.18, 9.85], [9.55, 9.86, 4.71], [5.31, 7.81, 5.46], [3.68, 3.5, 9.78], [1.44, 9.17, 5.42], [7.69, 4.61, 1.43], [9.56, 5.72, 3.24], [8.35, 9.43, 8.54], [5.64, 8.05, 8.26], [10.1, 3.51, 4.27], [0.64, 2.22, 7.2], [4.21, 10.09, 5.8], [9.5, 3.97, 6.76]], "Ti": [[10.3, 2.27, 5.73], [1.53, 8.68, 7.16], [7.76, 3.25, 6.88], [7.0, 6.29, 1.61], [10.18, 9.87, 9.55], [7.77, 0.22, 4.59], [5.2, 1.74, 3.43], [3.89, 7.31, 8.37], [0.73, 2.68, 0.74], [5.65, 9.22, 6.71]], "Y": [[8.99, 8.04, 3.24], [7.09, 0.72, 9.15], [7.64, 7.82, 9.79], [9.23, 8.85, 6.63]], "Zr": [[8.27, 3.78, 10.22], [2.76, 5.39, 5.91], [6.28, 6.01, 5.56], [1.43, 8.08, 0.74], [2.95, 0.14, 9.68], [9.58, 5.39, 5.35], [5.08, 4.35, 8.3], [4.47, 1.48, 6.55], [5.19, 2.77, 0.7], [3.37, 8.77, 4.51], [0.23, 6.07, 9.15], [0.61, 10.32, 3.44], [1.04, 5.87, 3.0], [5.15, 9.32, 1.3], [4.4, 6.15, 2.95], [2.21, 2.53, 3.4]]}}, "density": {"method": "The volume that VASP's r²SCAN+rVV10 gave after the learned potential's quench.", "known_error": "It was 4% from the measured density (root mean square) in 45 oxide glasses and dense films.", "g_per_cm3": 5.62}, "thermal_conductivity": {"method": "Calculated by the harmonic theory of Allen and Feldman, in r²SCAN+rVV10 without spin, by our plane-wave PAW DFT code. That relaxed the cell's atoms again at its volume, to 0.003 eV/Å, and found its force constants by perturbation theory, at 500 eV and Γ. They were interpolated to 4×4×4 wavevectors, with the long-ranged forces of the Born charges. A mode's diffusivity sums its couplings to the others by the heat flux, and we gave that sum's delta function a Gaussian's standard deviation of 1.2 meV, which is four spacings of the lower half of the modes. The modes have Bose–Einstein statistics, and the structure is frozen at every temperature. Anharmonicity, the long free paths of sound waves, any electrons' heat and a film's interfaces are left out.", "known_error": "It usually reads low, and it failed its check on films. For about 55 bulk oxide glasses at room temperature, it gave a median 0.8 of the measured value, and 0.65 to 1.1 for eight in ten. About a quarter of those were measured as diffusivities, which we multiplied by our own heat capacities. For 19 oxide and nitride films the median was 0.8 too, but that range was 0.5 to 1.6, and it predicted the changes between one laboratory's films no better than assuming none. In–Zn and In–Ga–Zn oxides read 0.45 to 0.75, and no oxide of Hf or Zr could be checked. Other temperatures are nearly unchecked, and the cold values can be much lower still, as Si₃N₄'s was at 100 K.", "at_300_k_w_per_m_k": 1.0, "along_x_y_and_z_at_300_k_w_per_m_k": [1.01, 0.982, 1.02], "by_temperature_w_per_m_k": {"100 K": 0.457, "150 K": 0.666, "200 K": 0.819, "250 K": 0.928, "300 K": 1.0, "400 K": 1.1, "500 K": 1.15, "600 K": 1.18}}, "dielectric_response": {"method": "Perturbation theory in r²SCAN+rVV10 by our DFT code, on a shifted 2×2×2 mesh, with the ions' part from the harmonic modes at Γ. One soft mode can dominate that part in a cell.", "known_error": "These weren't themselves checked against measurements. In 356 oxide cells both constants were a median 2% above those of a method in VASP, whose static constant erred by about 25% against measured oxides. That one was 1.6 to 1.8 times too high for five of nine films with much La or Zr, and only 0.4 to 0.6 of the four highest measured constants, those of Nb₂O₅, SrTa₂O₆, LaLuO₃ and a bismuth borate.", "electronic_dielectric_constant": 4.85, "static_dielectric_constant": 22.4, "mean_born_charges_e": {"Hf": 5.1, "O": -2.54, "Ti": 4.74, "Y": 3.95, "Zr": 5.23}}, "notes_on_the_results": {"remarks": ["1 of the 6 melts showed Bragg peaks at first, and ended amorphous only when cooled again, faster."]}, "run_times": ["r²SCAN+rVV10 relaxation, perturbation theory with a field and Allen–Feldman sums in our DFT code (100 atoms): 628 s on 16 vCPUs (AMD EPYC)."]}